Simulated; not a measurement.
{"formula": "Eu2Co12P7", "space_group": "P-6", "property": "surface energy and work function", "of": {"face": "(1 0 -1 0)", "terminations": ["CoP, with Co at 0.18 Å beneath it as cut", "Co, with P at 0.24 Å and Eu at 0.48 Å beneath it as cut"]}, "method": {"name": "r²SCAN on a slab", "program": "dft", "known_error": "In our r²SCAN tests on four faces of Fe and Ni, work functions were 0.25 to 1.0 eV too low, and Fe's mean surface energy matched measurement; other magnets' are untested."}, "notes": ["The surface stress is rough: in our test on one face of a metal, it went from 0.8 to 1.9 N/m with the mesh and the thickness.", "The moments are sizes, for each element's outermost atoms, however deep those lie. Each is within a sphere whose radius is about 0.4 of its atom's shortest bond, so a change in that bond at the face changes the value by that alone.", "The cut breaks 21.4 Co–Co (2.64 to 2.79 Å), 18.4 Co–P (2.12 to 2.61 Å), 9.2 Eu–Co (2.96 to 3.07 Å) and 6.1 Eu–P (2.83 Å) bonds per nm², for the two new faces together.", "The slab's two sides differ, so its energy and stress are their means, and any pair of numbers is in the order of the terminations.", "The slab is bare and stoichiometric. A learned potential (PET-OMat) chose its cut and starting positions, from which r²SCAN relaxed it, with its middle held. A reconstruction may have been missed, and no other thickness was tried.", "The remaining notes are on the crystal's structure and ground state.", "r²SCAN puts Eu's filled 4f levels too high, which narrows the gap of a compound of divalent Eu or closes it, and its volume can be 5% too small. It also binds trivalent Eu too weakly, by about 0.6 eV for each Eu atom beyond its usual error, in our test against measurement. r²SCAN puts the magnetic metals Cr, Fe and Co too low in energy beside many of their compounds, so one that has been made can seem unstable, most of all where that element is among its competing phases.", "r²SCAN can give a metal moments that are too large, or that the real one lacks, and can choose the wrong order."], "caution": "Some of these results are doubtful; see the notes after them.", "structure": {"cell": {"a": 8.972, "c": 3.639}, "sites": [["Eu", "1a", 0, 0, 0], ["Eu", "1d", "1/3", "2/3", 0.5], ["Co", "3j", 0.0912, 0.3904, 0], ["Co", "3j", 0.395, 0.2161, 0], ["Co", "3k", 0.0495, 0.7625, 0.5], ["Co", "3k", 0.5494, 0.1265, 0.5], ["P", "1e", "2/3", "1/3", 0], ["P", "3j", 0.0774, 0.636, 0], ["P", "3k", 0.2665, 0.0426, 0.5]], "relaxed_in": "r²SCAN", "starting_structure": "a calculated one from the Materials Project", "slab": {"atoms": 42, "thickness_A": 15.5, "surface_cell": {"a": 3.64, "b": 8.97, "gamma": 90.0}}}, "values": {"mean_surface_energy_J_per_m2": 1.65, "work_function_eV": [4.52, 3.34], "mean_tensile_surface_stress_averaged_over_directions_N_per_m": 0.9, "outer_atoms_move_out_from_slab_middle_A": [{"Co": -0.27, "P": -0.04}, {"Co": -0.15}], "moment_within_spheres_of_topmost_atoms_μB": [{"Co": 1.59, "Eu": 6.52}, {"Co": 1.09, "Eu": 6.74}], "their_moment_within_spheres_in_the_crystal_μB": [{"Co": 1.42, "Eu": 6.52}, {"Co": 0.5, "Eu": 6.48}]}, "ground_state": {"method": "r²SCAN", "program": "dft", "energy_above_hull_meV_per_atom": 3, "magnetic_order": "ferromagnetic", "kind_of_order_is_decided_in_this_method": false}, "notes_on_the_results": {"notes": ["The slab was started in the crystal's magnetic order, and no other was tried, but the spins of some Co atoms near a face turned over.", "The remaining notes are on the crystal's structure and ground state.", "The magnetic order is undecided, since the lowest states are too close to rank with confidence."]}, "run_times": {"this_property": ["The learned potential PET-OMat, first guess at the structure, which DFT may not use (21 atoms): 11 s on 4 vCPUs (Intel Xeon).", "The learned potential PET-OMat, screening and relaxations of candidate slabs, 4 runs: from 31 s (at most 96 atoms, 1 face) to 3.0 min (at most 96 atoms, 8 faces) on 16 vCPUs, summing to 5.7 min.", "r²SCAN relaxation in a fixed cell, 4 runs (spin-polarised, cell with vacuum): from 4.5 min (63 atoms, 25 k-points, 7 steps) to 11 min (63 atoms, 30 k-points, 6 steps) on 16 vCPUs (Intel Xeon), summing to 34 min.", "r²SCAN single point, 7 runs (spin-polarised): from 2.8 min (21 atoms, 882 k-points) to 12 min (63 atoms, 60 k-points, cell with vacuum) on 16 vCPUs (Intel Xeon), summing to 49 min.", "Together these used 24 vCPU-hours.", "These runs were for 4 cuts of its faces together."]}}